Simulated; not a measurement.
{"material": "amorphous SiO₂/largely crystalline HfO₂ with an oxide layer of 75% Mo and 25% In", "family": "dipole layers between amorphous silica and largely crystalline hafnia", "design": {"dopant": "Mo", "codopant": "In", "share": 25}, "added_cations_1e14_per_cm2": {"In": 1.81, "Mo": 5.44}, "method": "Learned potentials made this structure. NEP89 quenched the two films, and PET-MAD relaxed them, and then, with every mass set to 25 u, melted the middle of the stack at 5000 K, held it at 3200 K for 4.5 ps, cooled it to 1400 K in 9 ps and then to 100 K, and relaxed it. r²SCAN at 500 eV (PAW, Γ point, dipole correction) then relaxed it for up to 12 steps, towards 0.12 eV/Å. Atoms tagged 0 stayed where the potentials put them, and those tagged 2 moved as one body. The undoped stacks' and crystalline oxides' values were calculated beforehand in the DFT code, with the same PAW files. A threshold shift is the vacuum step of a blank, which is the same stack with a layer of HfO₂, less this stack's.", "check_against_measurements": "This method missed its check: for six elements, differences between mean shifts were 0.32 V off, where 0.25 was allowed and predicting no change gives 0.44. That supports a large change's direction, and not its size. The other quantities are unchecked. No measured shift was compared for In. No measured shift was compared for Mo.", "limits": "There is no silicon channel, gate metal or fixed charge, and the layer was put at the interface by hand. The potentials have no explicit long-range electrostatics. PET-MAD's energies favour large dipoles more than r²SCAN's do, so it probably exaggerates differences between layers. The slab's free faces can set its gap. The melt's height is fixed by an assumed volume for each oxide, which the added thickness mostly repeats.", "note": "This is one small glass. Its step scatters from glass to glass by 0.6 to 1.2 V, depending on the layer, so only the mean of many is a prediction. A state's shares are as the DFT code divides it among the atoms, and another division would give other shares.", "zero_of_the_shifts": "The blank only adds HfO₂ to HfO₂, which should shift nothing, yet its vacuum step lies 0.26 ± 0.05 V from that of the stack with no layer, for an unknown cause. So the zero of these shifts is unsure by about that much, and those from the blank were mostly more negative than the measured ones.", "threshold_shift_of_all_cells_V": {"mean": -0.289, "standard_error": 0.073, "cells": 125, "mean_from_the_stack_with_no_layer": -0.028}, "r2SCAN": {"vacuum_step_hafnia_less_silica_eV": -0.496, "slab_gap_eV": 1.912, "highest_filled_state_shares": {"Si": 0.0, "O": 0.95, "Hf": 0.05, "In": 0.0, "Mo": 0.0}, "lowest_empty_state_shares": {"Si": 0.0, "O": 0.39, "Hf": 0.01, "In": 0.1, "Mo": 0.49}, "threshold_shift_V": -1.12, "largest_force_left_eV_per_angstrom": 0.159, "dopants": {"In": {"effective_coordination_number": 4.77, "oxygen_bond_angstrom": 2.116, "share_of_its_oxygens_on_Si": 0.0, "share_of_its_oxygens_on_Hf": 0.3}, "Mo": {"effective_coordination_number": 4.22, "oxygen_bond_angstrom": 1.806, "share_of_its_oxygens_on_Si": 0.16, "share_of_its_oxygens_on_Hf": 0.36}}, "Si_O_Si_bridges": 46, "oxygens_on_one_Si": 4, "O_O_bonds": 0}, "structure_from_the_learned_potentials": {"cell_angstrom": [10.5, 10.5, 30.0], "elements": "Si O Si O O O O O O Si O O O O Si Si O Si O Si O O O O Si O Si Si O O Si O O Si Si Si O O O Si O Si O O O Si Si Si Si O O O O O O O O O O O Si Si O O Si O O Si O O O O Hf O O O O O O O O O O O Hf Hf Hf O Hf O O O O O Hf Hf O O Hf O Hf O O O Hf O O O O Hf Hf O O Hf O O O O Hf Hf O O Hf Hf O O Hf O O Hf O O O Hf Hf O O O Hf O Hf O Hf O O O O O In Mo O In O O Mo O O Mo O Mo O O O O Mo O O O O Mo O O O", "tags": "11101010110010101110000110000110000010011010110111100110111000100001110011112122211211121222111221212222121122212221211121121112211112211221222211111111111111111111111111111", "positions_angstrom": [[6.76, 9.079, 10.676], [10.5, 0.986, 10.121], [1.482, 8.552, 10.576], [9.895, 1.526, 5.985], [3.278, 3.49, 12.163], [2.95, 8.216, 5.263], [6.466, 9.108, 17.563], [3.954, 6.67, 8.687], [5.941, 3.356, 12.221], [0.354, 0.617, 11.674], [7.539, 0.433, 5.216], [5.524, 9.154, 5.188], [1.455, 7.168, 11.444], [8.316, 4.594, 7.628], [8.725, 1.491, 13.402], [4.426, 3.384, 8.51], [2.003, 2.609, 10.087], [7.216, 4.55, 8.795], [1.082, 1.916, 12.351], [0.412, 2.685, 6.528], [1.203, 8.597, 7.174], [1.874, 0.763, 8.152], [1.94, 2.366, 6.111], [7.246, 6.038, 9.447], [8.086, 6.363, 10.795], [10.326, 4.081, 5.963], [7.068, 9.426, 5.658], [8.041, 10.284, 8.257], [0.317, 2.795, 8.156], [5.495, 8.528, 9.828], [1.804, 3.163, 11.6], [9.375, 7.399, 7.208], [2.1, 6.208, 6.757], [9.219, 7.242, 5.591], [4.06, 9.236, 5.917], [2.875, 1.327, 6.962], [9.527, 0.369, 12.546], [3.12, 4.274, 8.182], [8.546, 5.795, 5.266], [7.416, 3.722, 11.658], [6.367, 9.974, 11.912], [1.636, 7.568, 5.984], [7.699, 7.863, 11.21], [5.764, 4.244, 8.157], [7.554, 3.525, 10.036], [4.589, 2.696, 11.635], [8.265, 1.59, 6.093], [4.172, 8.261, 8.947], [0.739, 5.886, 10.734], [4.655, 2.84, 10.027], [7.663, 10.069, 9.77], [0.289, 7.352, 5.058], [3.415, 0.221, 5.918], [9.658, 6.121, 10.571], [2.883, 8.782, 9.792], [9.588, 9.929, 7.922], [7.64, 5.303, 11.939], [4.488, 1.178, 12.247], [7.359, 0.809, 13.923], [7.849, 1.303, 7.672], [10.303, 8.498, 7.971], [2.657, 5.803, 8.232], [1.414, 5.808, 9.264], [7.112, 9.356, 7.29], [8.732, 4.411, 6.084], [4.313, 8.902, 7.468], [8.168, 8.371, 5.056], [1.026, 1.748, 9.133], [1.258, 9.783, 11.599], [0.236, 8.366, 9.531], [4.19, 2.051, 7.608], [7.878, 3.098, 5.592], [4.197, 10.053, 19.706], [3.87, 2.685, 16.874], [0.772, 6.012, 21.307], [1.638, 7.536, 16.773], [0.561, 4.387, 24.943], [3.865, 10.149, 17.428], [4.063, 4.387, 24.943], [0.562, 9.636, 24.943], [9.314, 1.978, 22.934], [5.506, 1.072, 19.191], [0.613, 3.27, 21.13], [7.562, 9.635, 24.942], [7.62, 10.498, 19.025], [3.93, 4.715, 19.589], [7.574, 4.906, 19.617], [4.064, 9.636, 24.943], [2.304, 7.346, 20.784], [5.813, 9.953, 23.123], [5.811, 1.98, 22.934], [9.314, 9.952, 23.122], [6.255, 9.231, 20.122], [7.251, 5.414, 14.539], [0.647, 4.8, 19.723], [2.312, 8.485, 24.514], [4.059, 7.195, 24.881], [4.026, 3.326, 21.091], [9.314, 3.236, 24.516], [3.888, 4.929, 14.792], [4.063, 5.82, 23.413], [7.565, 4.386, 24.944], [7.565, 7.194, 24.884], [4.064, 1.946, 24.89], [5.722, 7.479, 20.852], [2.312, 4.705, 23.125], [1.076, 8.509, 19.679], [9.221, 9.197, 18.659], [9.314, 4.7, 23.121], [5.813, 3.235, 24.516], [9.314, 8.485, 24.514], [7.534, 0.919, 21.07], [0.563, 7.194, 24.887], [4.064, 0.574, 23.418], [2.307, 7.231, 22.929], [4.128, 6.063, 21.151], [0.564, 1.945, 24.889], [4.127, 0.839, 21.326], [10.38, 7.748, 17.868], [0.482, 10.417, 19.324], [2.315, 1.983, 22.935], [9.313, 3.857, 19.47], [9.261, 2.341, 20.875], [2.313, 3.237, 24.518], [0.553, 0.727, 21.235], [1.87, 2.809, 14.935], [2.331, 2.13, 20.845], [5.814, 4.703, 23.125], [5.814, 7.229, 22.931], [5.821, 2.305, 20.834], [7.324, 6.169, 21.189], [7.524, 3.456, 21.121], [5.814, 3.882, 19.364], [7.564, 0.57, 23.416], [0.562, 5.822, 23.413], [7.33, 1.048, 17.398], [9.364, 1.132, 19.271], [7.563, 1.944, 24.885], [0.564, 0.573, 23.416], [7.705, 4.696, 17.408], [7.565, 5.82, 23.414], [9.316, 7.228, 22.931], [5.813, 8.486, 24.513], [2.314, 9.957, 23.126], [4.129, 8.001, 18.868], [2.304, 6.02, 19.291], [6.177, 6.541, 18.992], [1.501, 4.529, 16.698], [5.235, 6.572, 14.67], [8.262, 5.566, 15.995], [0.366, 2.15, 17.186], [5.376, 1.215, 16.974], [2.303, 3.523, 19.277], [8.458, 2.781, 12.448], [0.329, 2.963, 15.713], [9.642, 1.965, 14.662], [1.069, 9.915, 17.357], [2.526, 9.134, 16.525], [5.169, 9.166, 14.035], [5.473, 7.7, 17.6], [4.094, 5.257, 17.5], [2.404, 9.627, 14.935], [2.409, 0.628, 19.433], [9.087, 7.15, 16.318], [3.233, 4.241, 16.335], [3.869, 8.664, 21.183], [4.209, 7.817, 16.188], [9.868, 6.18, 18.82], [5.035, 1.186, 14.9], [5.597, 0.25, 13.494], [6.414, 6.64, 16.415], [9.7, 4.534, 15.504], [0.945, 4.531, 11.603]]}, "structure_after_r2SCAN": {"cell_angstrom": [10.5, 10.5, 30.0], "elements": "Si O Si O O O O O O Si O O O O Si Si O Si O Si O O O O Si O Si Si O O Si O O Si Si Si O O O Si O Si O O O Si Si Si Si O O O O O O O O O O O Si Si O O Si O O Si O O O O Hf O O O O O O O O O O O Hf Hf Hf O Hf O O O O O Hf Hf O O Hf O Hf O O O Hf O O O O Hf Hf O O Hf O O O O Hf Hf O O Hf Hf O O Hf O O Hf O O O Hf Hf O O O Hf O Hf O Hf O O O O O In Mo O In O O Mo O O Mo O Mo O O O O Mo O O O O Mo O O O", "tags": "11101010110010101110000110000110000010011010110111100110111000100001110011112122211211121222111221212222121122212221211121121112211112211221222211111111111111111111111111111", "positions_angstrom": [[6.736, 9.084, 10.686], [10.469, 0.996, 10.152], [1.461, 8.57, 10.585], [9.895, 1.526, 5.985], [3.222, 3.515, 12.188], [2.95, 8.216, 5.263], [5.719, 9.857, 17.626], [3.954, 6.67, 8.687], [5.879, 3.437, 12.207], [0.295, 0.631, 11.723], [7.539, 0.433, 5.216], [5.524, 9.154, 5.188], [1.448, 7.181, 11.446], [8.316, 4.594, 7.628], [8.564, 1.503, 13.403], [4.426, 3.384, 8.51], [1.975, 2.597, 10.116], [7.21, 4.568, 8.789], [1.035, 1.929, 12.386], [0.412, 2.685, 6.528], [1.203, 8.597, 7.174], [1.874, 0.763, 8.152], [1.94, 2.366, 6.111], [7.237, 6.038, 9.476], [8.077, 6.37, 10.827], [10.326, 4.081, 5.963], [7.068, 9.426, 5.658], [8.041, 10.284, 8.257], [0.317, 2.795, 8.156], [5.47, 8.54, 9.835], [1.746, 3.171, 11.622], [9.375, 7.399, 7.208], [2.1, 6.208, 6.757], [9.219, 7.242, 5.591], [4.06, 9.236, 5.917], [2.875, 1.327, 6.962], [9.491, 0.394, 12.654], [3.12, 4.274, 8.182], [8.546, 5.795, 5.266], [7.365, 3.738, 11.63], [6.317, 10.003, 11.901], [1.636, 7.568, 5.984], [7.653, 7.862, 11.238], [5.764, 4.244, 8.157], [7.514, 3.536, 10.019], [4.54, 2.764, 11.632], [8.265, 1.59, 6.093], [4.156, 8.265, 8.949], [0.723, 5.906, 10.728], [4.617, 2.861, 10.031], [7.659, 10.048, 9.769], [0.289, 7.352, 5.058], [3.415, 0.221, 5.918], [9.647, 6.165, 10.562], [2.864, 8.792, 9.797], [9.588, 9.929, 7.922], [7.689, 5.287, 11.977], [4.446, 1.232, 12.217], [7.163, 0.83, 13.886], [7.849, 1.303, 7.672], [10.303, 8.498, 7.971], [2.657, 5.803, 8.232], [1.416, 5.821, 9.267], [7.112, 9.356, 7.29], [8.732, 4.411, 6.084], [4.313, 8.902, 7.468], [8.168, 8.371, 5.056], [1.007, 1.738, 9.147], [1.205, 9.794, 11.617], [0.228, 8.377, 9.532], [4.19, 2.051, 7.608], [7.878, 3.098, 5.592], [3.379, 10.787, 19.743], [3.34, 3.355, 16.422], [-0.043, 6.654, 21.446], [0.922, 8.156, 16.876], [-0.241, 5.046, 25.09], [3.047, 11.021, 17.443], [3.26, 5.047, 25.09], [-0.24, 10.296, 25.09], [8.512, 2.637, 23.081], [4.746, 1.737, 19.276], [-0.185, 3.926, 21.256], [6.76, 10.294, 25.09], [6.843, 11.194, 19.085], [3.148, 5.391, 19.724], [6.739, 5.535, 19.779], [3.262, 10.295, 25.09], [1.46, 8.004, 20.95], [5.011, 10.612, 23.27], [5.009, 2.639, 23.081], [8.512, 10.612, 23.27], [5.431, 9.83, 20.119], [6.464, 6.149, 14.648], [-0.139, 5.468, 19.856], [1.51, 9.145, 24.661], [3.257, 7.855, 25.028], [3.227, 4.0, 21.221], [8.511, 3.895, 24.663], [3.142, 5.844, 14.807], [3.261, 6.48, 23.56], [6.763, 5.046, 25.091], [6.763, 7.854, 25.031], [3.262, 2.605, 25.037], [4.93, 8.161, 21.058], [1.51, 5.364, 23.272], [0.22, 9.153, 19.864], [8.436, 9.878, 18.702], [8.512, 5.359, 23.268], [5.011, 3.895, 24.664], [8.512, 9.144, 24.661], [6.73, 1.559, 21.17], [-0.239, 7.853, 25.034], [3.262, 1.233, 23.565], [1.505, 7.891, 23.076], [3.342, 6.736, 21.314], [-0.238, 2.604, 25.036], [3.341, 1.488, 21.439], [9.688, 8.44, 17.958], [-0.322, 11.065, 19.455], [1.512, 2.642, 23.082], [8.504, 4.556, 19.644], [8.466, 2.994, 21.016], [1.511, 3.897, 24.665], [-0.259, 1.385, 21.372], [1.15, 3.549, 14.736], [1.525, 2.808, 20.987], [5.012, 5.363, 23.272], [5.012, 7.888, 23.078], [5.013, 2.939, 20.966], [6.527, 6.836, 21.3], [6.706, 4.101, 21.266], [5.012, 4.508, 19.482], [6.762, 1.23, 23.563], [-0.24, 6.482, 23.56], [6.593, 1.807, 17.484], [8.59, 1.822, 19.374], [6.761, 2.604, 25.032], [-0.238, 1.232, 23.564], [6.964, 5.447, 17.557], [6.763, 6.479, 23.561], [8.514, 7.888, 23.078], [5.011, 9.145, 24.66], [1.512, 10.616, 23.273], [3.166, 8.894, 18.627], [1.55, 6.715, 19.44], [5.16, 7.185, 19.173], [0.815, 5.117, 16.613], [4.595, 7.309, 14.825], [7.554, 6.138, 16.07], [-0.07, 2.706, 17.127], [4.662, 1.803, 16.937], [1.523, 4.195, 19.397], [8.355, 2.702, 12.341], [-0.307, 3.497, 15.66], [9.239, 2.184, 14.71], [0.345, 10.467, 17.544], [1.844, 9.748, 16.654], [4.85, 9.091, 13.769], [4.735, 8.429, 17.788], [3.315, 5.807, 17.583], [1.647, 10.224, 15.058], [1.588, 1.318, 19.562], [8.441, 7.656, 16.354], [2.555, 4.942, 16.26], [3.074, 9.289, 21.123], [3.535, 8.556, 16.239], [9.198, 6.857, 18.886], [4.804, 1.023, 14.9], [5.43, 0.236, 13.455], [5.672, 7.389, 16.599], [8.842, 4.911, 15.564], [0.896, 4.541, 11.583]]}, "run_times": ["melt and quench of 2 cells with the learned potential PET-MAD, 64 runs (173 atoms): 3,303 to 6,552 s each on 4 vCPUs (AMD EPYC).", "r²SCAN relaxation, 128 runs (173 atoms): 122 to 1,024 s each on 16 vCPUs (AMD EPYC, Intel Xeon).", "HSE06 single point, 3 runs (173 atoms): 577 to 1,211 s each on 16 vCPUs (AMD EPYC, Intel Xeon)."]}